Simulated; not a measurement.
{"formula": "NiCu", "space_group": "P4/mmm", "property": "dilute substitutional solute", "of": {"solute": "V"}, "method": {"name": "r²SCAN supercell, relaxed in a fixed cell and corrected for its strain", "program": "our DFT code", "known_error": "In pure non-magnetic metals, plain r²SCAN missed 22 measured heats of solution by 0.13 eV on average and up to 0.5, 32 changes of volume by 0.6 Å³ and up to 3.8, with transition metals' the worst, and 18 bindings with a vacancy by 0.07 eV and up to 0.2, and all three heats at saturation were 0.3 to 0.7 eV too high; no compound was checked; no magnet was checked in this functional."}, "notes": ["One atom of V took the place of one of Cu or Ni in a ferromagnetic supercell of 64 atoms that repeats every 9.9 Å, and the atoms were relaxed in the fixed cell. Each of two unlike sites was calculated.", "No site between the atoms was calculated. Each relaxation kept its starting symmetry, so a lower form with less would have been missed. Zero-point motion and the entropy of vibrations are left out."], "caution": "Some of these results are doubtful; see the notes after them.", "values": {"replaces": "Cu", "heat_of_solution_from_its_element_eV": -1.23, "chemical_potential_of_the_replaced_atom_for_that_heat_from_its_element_eV": 0.0, "heat_of_solution_at_saturation_eV": -0.34, "change_of_volume_Å3_per_solute_atom": 0.7, "solute_moment_μB": -0.3}, "structure": {"cell": {"a": 2.484, "c": 3.531}, "sites": [["Ni", "1a", 0, 0, 0], ["Cu", "1d", 0.5, 0.5, 0.5]], "relaxed_in": "r²SCAN", "starting_structure": "an ordered model of a disordered alloy, made by putting other elements into a structure from the Materials Project or the Crystallography Open Database and relaxing it with the learned potential PET-OMat"}, "ground_state": {"method": "r²SCAN", "program": "our DFT code", "energy_above_hull_meV_per_atom": 80, "magnetic_order": "ferromagnetic"}, "repeats": [{"of": "a solute", "report": ["V as a solute, by VASP in r²SCAN, with the atoms where our DFT code left them, and our DFT code's values in brackets: its heat of solution is −1.27 eV (−1.23), its heat at saturation is −0.37 eV (−0.34) and it changes the volume by 0.2 Å³ (0.7).", "Only the sites that gave those values were repeated. The repeat keeps the first calculation's atoms and supercell, so it doesn't show whether a lower form was missed, or test the supercell's size. It takes the first calculation's corrections for finer k-points and for the cell's swelling, its bulk modulus, and its chemical potentials as counted from the elements."], "run_times": {"this_calculation": ["Our DFT code, r²SCAN single point (2 atoms, 864 k-points, spin-polarised): 7 s on 4 vCPUs (AMD EPYC)."]}}], "notes_on_the_results": {"notes": ["Its heat of solution on Cu is −1.23 eV, counted from bcc V (space group Im-3m), so dissolving it gives off heat. That is for the growth of the host that favours the solute most, with a chemical potential, counted from the element at 0 K, of 0.00 eV for Cu, in equilibrium with elemental Ni. It would be −0.22 eV on Ni, in the growth that favours each. At saturation the heat on Cu is −0.34 eV, with chemical potentials, counted from the elements at 0 K, of −0.89 eV for V and 0.00 eV for Cu, in equilibrium with elemental Cu and solid VNi₃ from the Materials Project. With little or no cost even then, it may dissolve far beyond the dilute limit, or form a compound that isn't listed. The host lies 80 meV per atom above its competing phases, which set the chemical potentials. Its own atoms' are on average that much higher, and one element's may be several times that, which would shift the heats.", "Relaxing moves the nearest atoms: 4 Cu by 0.05 Å outwards on average; 8 Ni by 0.04 Å inwards on average. By the cell's stress and the host's bulk modulus, each atom of V would swell the crystal by 0.7 Å³, or 7% of a mean atom's volume. The V has a moment of 0.34 μB, against the host's. It changes the crystal's net moment by −2.58 μB.", "The real host may have no moments, and any that they induce on the solute would then be false too.", "The remaining notes are on the crystal's structure and ground state.", "Another structure of this formula, one from the Materials Project in space group R-3m, lies 41 meV per atom below the crystal.", "DFT often gives a metal weak moments that the real one lacks, so this one's may not be real."]}, "run_times": {"this_property": ["Our DFT code, r²SCAN single point, 3 runs (2 atoms, 6,400 k-points, spin-polarised): 20 to 24 s each on 4 vCPUs (AMD EPYC), summing to 64 s.", "Our DFT code, r²SCAN single point, 6 runs (64 atoms, spin-polarised): from 54 s (3×3×3 k-mesh) to 5.6 min (200 k-points) on 16 vCPUs (AMD EPYC), summing to 14 min.", "Our DFT code, r²SCAN relaxation in a fixed cell, 4 runs (64 atoms, 3×3×3 k-mesh, spin-polarised, 4 steps): 59 s to 1.8 min each on 16 vCPUs (AMD EPYC), summing to 5.4 min.", "Its runs, timed or not, include those on the perfect crystal, but not any shared ones behind its elements' energies and its competing phases."]}}